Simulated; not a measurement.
{"series": "Co adatoms at steps of Pd", "what_changes": "the step", "about": "These values are gathered from the members' own records, and the series may have further members that aren't given here. A pair of members is compared in the methods that have both. The methods disagree on it if two put it in opposite orders, each by more than any stated margin, and it's otherwise too close to tell if one is within that margin. Signs are counted likewise. A percentage is null where the mean size is within the margin. Agreement between methods doesn't show that they're right.", "quantities": [{"quantity": "barrier for hopping along the step's foot, in eV", "methods_and_checks": ["Plane-wave PAW in the DFT code. Sites and paths were searched on a learned potential that was corrected to each member's first method, and were converged in every semilocal one, while any hybrid's values are single points. The steps lie only four to six rows apart, and wider terraces weren't tried. That, the slab's thinness and its k-mesh can each move a small value by a large part of itself. A barrier for hopping is the highest saddle on the lowest route that was found from the adatom's lowest site to a copy of it, less that site's energy. Against 5 measured barriers along steps, r²SCAN+rVV10's median error is 35% (0.27 eV), and against 10 measured Ehrlich–Schwoebel barriers it is 0.15 eV (120% of their mean size), with 0.68 eV the worst. PBEsol's are 39% and 136%, and RPBE's 30% and 98%. Always guessing the median measured value would err by 18% and 0.05 eV (44%), so both miss our marks. It was noticed afterwards that one measured descent probably counts from a trap at the step's brink. Counted so, r²SCAN+rVV10's median error falls to 0.10 eV (85%), which still misses. Real steps have kinks, at which descent can be easier."], "members": [{"member": "a B step (with a triangular microfacet) of Pd(111)", "note": "Its own record lists a doubt, and the adatom is only metastable on the surface.", "PBEsol": 0.305, "r²SCAN+rVV10": 0.367, "RPBE": 0.257}, {"member": "a close-packed step of Pd(100)", "note": "Its own record lists a doubt.", "PBEsol": 0.738, "r²SCAN+rVV10": 0.61, "RPBE": 0.616}, {"member": "an A step (with a square microfacet) of Pd(111)", "note": "Its own record lists a doubt, and the adatom is only metastable on the surface.", "PBEsol": 0.659, "r²SCAN+rVV10": 0.505, "RPBE": 0.543}], "agreement": {"margin": 0.02, "all methods": {"on_each_member's_sign": {"agree": 3, "disagree": 0}, "on_each_pair's_order": {"agree": 3, "disagree": 0}}, "r²SCAN+rVV10 against PBEsol": {"on_each_member's_sign": {"agree": 3, "disagree": 0}, "on_each_pair's_order": {"agree": 3, "disagree": 0}, "mean_difference": -0.0733, "mean_absolute_difference_as_percent_of_the_mean_size": 20.2, "mean_absolute_difference_in_changes_between_members_as_percent_of_their_mean_size": 49.9}, "RPBE against PBEsol": {"on_each_member's_sign": {"agree": 3, "disagree": 0}, "on_each_pair's_order": {"agree": 3, "disagree": 0}, "mean_difference": -0.0953, "mean_absolute_difference_as_percent_of_the_mean_size": 16.8, "mean_absolute_difference_in_changes_between_members_as_percent_of_their_mean_size": 17.1}}}, {"quantity": "Ehrlich–Schwoebel barrier, by a hop, in eV", "methods_and_checks": ["Plane-wave PAW in the DFT code. Sites and paths were searched on a learned potential that was corrected to each member's first method, and were converged in every semilocal one, while any hybrid's values are single points. The steps lie only four to six rows apart, and wider terraces weren't tried. That, the slab's thinness and its k-mesh can each move a small value by a large part of itself. An Ehrlich–Schwoebel barrier is the descent's saddle less that of the terrace's hop. Against 5 measured barriers along steps, r²SCAN+rVV10's median error is 35% (0.27 eV), and against 10 measured Ehrlich–Schwoebel barriers it is 0.15 eV (120% of their mean size), with 0.68 eV the worst. PBEsol's are 39% and 136%, and RPBE's 30% and 98%. Always guessing the median measured value would err by 18% and 0.05 eV (44%), so both miss our marks. It was noticed afterwards that one measured descent probably counts from a trap at the step's brink. Counted so, r²SCAN+rVV10's median error falls to 0.10 eV (85%), which still misses. Real steps have kinks, at which descent can be easier."], "members": [{"member": "a B step (with a triangular microfacet) of Pd(111)", "note": "Its own record lists a doubt, and the adatom is only metastable on the surface.", "PBEsol": 0.563, "r²SCAN+rVV10": 0.595, "RPBE": 0.467}, {"member": "a close-packed step of Pd(100)", "note": "Its own record lists a doubt.", "PBEsol": 0.27, "r²SCAN+rVV10": 0.383, "RPBE": 0.252}, {"member": "an A step (with a square microfacet) of Pd(111)", "note": "Its own record lists a doubt, and the adatom is only metastable on the surface.", "PBEsol": 0.554, "r²SCAN+rVV10": 0.564, "RPBE": 0.476}], "agreement": {"margin": 0.02, "all methods": {"on_each_member's_sign": {"agree": 3, "disagree": 0}, "on_each_pair's_order": {"agree": 2, "disagree": 0, "too_close_to_tell": 1}}, "r²SCAN+rVV10 against PBEsol": {"on_each_member's_sign": {"agree": 3, "disagree": 0}, "on_each_pair's_order": {"agree": 2, "disagree": 0, "too_close_to_tell": 1}, "mean_difference": 0.0517, "mean_absolute_difference_as_percent_of_the_mean_size": 11.2, "mean_absolute_difference_in_changes_between_members_as_percent_of_their_mean_size": 35.2}, "RPBE against PBEsol": {"on_each_member's_sign": {"agree": 3, "disagree": 0}, "on_each_pair's_order": {"agree": 2, "disagree": 0, "too_close_to_tell": 1}, "mean_difference": -0.064, "mean_absolute_difference_as_percent_of_the_mean_size": 13.8, "mean_absolute_difference_in_changes_between_members_as_percent_of_their_mean_size": 26.6}}}, {"quantity": "Ehrlich–Schwoebel barrier, by exchange, in eV", "methods_and_checks": ["Plane-wave PAW in the DFT code. Sites and paths were searched on a learned potential that was corrected to each member's first method, and were converged in every semilocal one, while any hybrid's values are single points. The steps lie only four to six rows apart, and wider terraces weren't tried. That, the slab's thinness and its k-mesh can each move a small value by a large part of itself. An Ehrlich–Schwoebel barrier is the descent's saddle less that of the terrace's hop. Against 5 measured barriers along steps, r²SCAN+rVV10's median error is 35% (0.27 eV), and against 10 measured Ehrlich–Schwoebel barriers it is 0.15 eV (120% of their mean size), with 0.68 eV the worst. PBEsol's are 39% and 136%, and RPBE's 30% and 98%. Always guessing the median measured value would err by 18% and 0.05 eV (44%), so both miss our marks. It was noticed afterwards that one measured descent probably counts from a trap at the step's brink. Counted so, r²SCAN+rVV10's median error falls to 0.10 eV (85%), which still misses. Real steps have kinks, at which descent can be easier."], "members": [{"member": "a B step (with a triangular microfacet) of Pd(111)", "note": "Its own record lists a doubt, and the adatom is only metastable on the surface.", "PBEsol": -0.028, "r²SCAN+rVV10": 0.081, "RPBE": -0.01}, {"member": "a close-packed step of Pd(100)", "note": "Its own record lists a doubt.", "PBEsol": -0.598, "r²SCAN+rVV10": -0.293, "RPBE": -0.49}, {"member": "an A step (with a square microfacet) of Pd(111)", "note": "Its own record lists a doubt, and the adatom is only metastable on the surface.", "PBEsol": 0.072, "r²SCAN+rVV10": 0.176, "RPBE": 0.061}], "agreement": {"margin": 0.02, "all methods": {"on_each_member's_sign": {"agree": 2, "disagree": 1}, "on_each_pair's_order": {"agree": 3, "disagree": 0}}, "r²SCAN+rVV10 against PBEsol": {"on_each_member's_sign": {"agree": 2, "disagree": 1}, "on_each_pair's_order": {"agree": 3, "disagree": 0}, "mean_difference": 0.173, "mean_absolute_difference_as_percent_of_the_mean_size": 74.2, "mean_absolute_difference_in_changes_between_members_as_percent_of_their_mean_size": 30.0}, "RPBE against PBEsol": {"on_each_member's_sign": {"agree": 2, "disagree": 0, "too_close_to_tell": 1}, "on_each_pair's_order": {"agree": 3, "disagree": 0}, "mean_difference": 0.0383, "mean_absolute_difference_as_percent_of_the_mean_size": 19.6, "mean_absolute_difference_in_changes_between_members_as_percent_of_their_mean_size": 17.8}}}, {"quantity": "energy at the step's foot, from the terrace, in eV", "methods_and_checks": ["Plane-wave PAW in the DFT code. Sites and paths were searched on a learned potential that was corrected to each member's first method, and were converged in every semilocal one, while any hybrid's values are single points. The steps lie only four to six rows apart, and wider terraces weren't tried. That, the slab's thinness and its k-mesh can each move a small value by a large part of itself. It is negative where the step's foot binds the adatom more strongly than the terrace does. It wasn't checked against measurements."], "members": [{"member": "a B step (with a triangular microfacet) of Pd(111)", "note": "Its own record lists a doubt, and the adatom is only metastable on the surface.", "PBEsol": -0.88, "r²SCAN+rVV10": -0.852, "RPBE": -0.702}, {"member": "a close-packed step of Pd(100)", "note": "Its own record lists a doubt.", "PBEsol": -0.392, "r²SCAN+rVV10": -0.342, "RPBE": -0.296}, {"member": "an A step (with a square microfacet) of Pd(111)", "note": "Its own record lists a doubt, and the adatom is only metastable on the surface.", "PBEsol": -1.013, "r²SCAN+rVV10": -0.941, "RPBE": -0.833}], "agreement": {"margin": 0.02, "all methods": {"on_each_member's_sign": {"agree": 3, "disagree": 0}, "on_each_pair's_order": {"agree": 3, "disagree": 0}}, "r²SCAN+rVV10 against PBEsol": {"on_each_member's_sign": {"agree": 3, "disagree": 0}, "on_each_pair's_order": {"agree": 3, "disagree": 0}, "mean_difference": 0.05, "mean_absolute_difference_as_percent_of_the_mean_size": 6.6, "mean_absolute_difference_in_changes_between_members_as_percent_of_their_mean_size": 7.1}, "RPBE against PBEsol": {"on_each_member's_sign": {"agree": 3, "disagree": 0}, "on_each_pair's_order": {"agree": 3, "disagree": 0}, "mean_difference": 0.151, "mean_absolute_difference_as_percent_of_the_mean_size": 19.9, "mean_absolute_difference_in_changes_between_members_as_percent_of_their_mean_size": 13.5}}}, {"quantity": "adsorption energy at the step's foot, in eV", "methods_and_checks": ["Plane-wave PAW in the DFT code. Sites and paths were searched on a learned potential that was corrected to each member's first method, and were converged in every semilocal one, while any hybrid's values are single points. The steps lie only four to six rows apart, and wider terraces weren't tried. That, the slab's thinness and its k-mesh can each move a small value by a large part of itself. An adsorption energy is from the clean slab and the free atom, and is negative where the atom binds. Against 26 measured adsorption energies of metal atoms, nearly all on metals, r²SCAN+rVV10's median error is 26% (0.53 eV; always guessing the measured median gives 15%), and it binds too strongly in 21. That misses our mark of 10%."], "members": [{"member": "a B step (with a triangular microfacet) of Pd(111)", "note": "Its own record lists a doubt, and the adatom is only metastable on the surface.", "PBEsol": -4.956, "r²SCAN+rVV10": -4.522, "RPBE": -3.664}, {"member": "a close-packed step of Pd(100)", "note": "Its own record lists a doubt.", "PBEsol": -5.116, "r²SCAN+rVV10": -4.668, "RPBE": -3.839}, {"member": "an A step (with a square microfacet) of Pd(111)", "note": "Its own record lists a doubt, and the adatom is only metastable on the surface.", "PBEsol": -5.096, "r²SCAN+rVV10": -4.638, "RPBE": -3.812}], "agreement": {"margin": 0.02, "all methods": {"on_each_member's_sign": {"agree": 3, "disagree": 0}, "on_each_pair's_order": {"agree": 2, "disagree": 0, "too_close_to_tell": 1}}, "r²SCAN+rVV10 against PBEsol": {"on_each_member's_sign": {"agree": 3, "disagree": 0}, "on_each_pair's_order": {"agree": 2, "disagree": 0, "too_close_to_tell": 1}, "mean_difference": 0.447, "mean_absolute_difference_as_percent_of_the_mean_size": 8.8, "mean_absolute_difference_in_changes_between_members_as_percent_of_their_mean_size": 15.0}, "RPBE against PBEsol": {"on_each_member's_sign": {"agree": 3, "disagree": 0}, "on_each_pair's_order": {"agree": 2, "disagree": 0, "too_close_to_tell": 1}, "mean_difference": 1.28, "mean_absolute_difference_as_percent_of_the_mean_size": 25.4, "mean_absolute_difference_in_changes_between_members_as_percent_of_their_mean_size": 9.4}}}]}